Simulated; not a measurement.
{"material": "amorphous Ge₂₇Si₈Se₄₇.₅Te₁₇.₆", "family": "chalcogenide glasses", "design": {"Ge": 27, "As": 0, "Sb": 0, "Si": 8, "Ga": 0, "chalcogens": {"Se": 73, "Te": 27}}, "nominal_atomic_percent": {"Ge": 27, "Si": 8, "Se": 47.45, "Te": 17.55}, "method": "A learned potential (a NEP fitted to r²SCAN-D3) cooled 16 melts of about 400 atoms from 1400 K at 0.5 K/ps in LAMMPS. The melts were cooled under 0.1 GPa, which was then released. The densities and neighbours are the potential's, at 300 K, over the 16 that stayed amorphous. The mean coordination counts an atom's neighbours, which lie within 1.18 times the sum of the covalent radii. The neighbours are counted in the same way. The rest are means over small cells, which the potential quenched faster. r²SCAN-D3 in the DFT code relaxed the atoms without spin, in a cell whose volume the potential had set, and HSE06 was run on the result. A gap lies between a cell's highest filled and lowest empty levels at Γ. The gap without tail states leaves about four orbitals per hundred atoms out of each band. The formation energy is from the elements' crystals, with no correction. The quench is many orders of magnitude faster than any real melt's, and the glass has no hydrogen or pores, so a deposited film may be denser or lighter. This composition may crystallise or unmix when it is really melted. In tests r²SCAN-D3 lowered the potential's resting cells by 20 to 75 meV/atom, so the potential's structures are approximate.", "check_against_measurements": {"summary": "This method's density was compared with 44 bulk chalcogenide glasses. It was 5% low on average and 12% low at worst, and a change between any two was off by 4.4% (root mean square). Between like glasses of one series it did no better than keeping the volume of an atom constant. The error follows the composition, for a reason that is unchecked. Ge–As–Se glasses with at most 25% Ge and at least 60% Se were 6 to 10% too light and GeS₂ 12%, while selenides with 33 to 40% Ge were within 2%, glasses with Ga within about 3%, and tellurides 0 to 5% too light. The number density is the same quantity over the known mean mass, so it has the same errors. No deposited film was compared, and nor was any gap, formation energy or coordination number.", "properties": {"density": {"bar": "met", "least_change_taken_as_resolved": "13%"}, "number density": {"bar": "met", "least_change_taken_as_resolved": "13%"}}}, "density_g_per_cm3": {"mean": 4.242, "standard_error": 0.015}, "atoms_per_nm3": {"mean": 31.262, "standard_error": 0.111}, "mean_coordination": {"mean": 2.713, "standard_error": 0.004}, "formation_energy_ev_per_atom": {"mean": -0.16, "standard_error": 0.003}, "r2scan_gap_ev": {"mean": 0.636, "standard_error": 0.069}, "r2scan_gap_without_tail_states_ev": {"mean": 1.356, "standard_error": 0.048}, "hse06_gap_ev": {"mean": 0.998, "standard_error": 0.095}, "hse06_gap_without_tail_states_ev": {"mean": 1.824, "standard_error": 0.055}, "each_glass_density_g_per_cm3": [4.316, 4.268, 4.162, 4.26, 4.252, 4.128, 4.307, 4.21, 4.194, 4.215, 4.347, 4.287, 4.218, 4.199, 4.203, 4.311], "neighbours": {"Ge": {"Ge": {"number": 0.241, "distance_angstrom": 2.549}, "Si": {"number": 0.002, "distance_angstrom": 2.514}, "Se": {"number": 2.477, "distance_angstrom": 2.429}, "Te": {"number": 1.058, "distance_angstrom": 2.677}}, "Si": {"Ge": {"number": 0.008, "distance_angstrom": 2.514}, "Si": {"number": 0.004, "distance_angstrom": 2.329}, "Se": {"number": 3.748, "distance_angstrom": 2.293}, "Te": {"number": 0.242, "distance_angstrom": 2.533}}, "Se": {"Ge": {"number": 1.409, "distance_angstrom": 2.429}, "Si": {"number": 0.632, "distance_angstrom": 2.293}, "Se": {"number": 0.001, "distance_angstrom": 2.354}, "Te": {"number": 0.029, "distance_angstrom": 2.608}}, "Te": {"Ge": {"number": 1.628, "distance_angstrom": 2.677}, "Si": {"number": 0.11, "distance_angstrom": 2.533}, "Se": {"number": 0.077, "distance_angstrom": 2.608}, "Te": {"number": 0.408, "distance_angstrom": 2.804}}}, "small_cells": {"asked": 6, "relaxed": 6, "with_hse06": 6, "whose_relaxation_ended_early": 0, "with_crystalline_order": 0}, "run_times": ["a learned potential's quench at 0.5 K/ps in LAMMPS, 4 melts to a run, 4 runs (399 to 400 atoms): 8,101 to 8,248 s each on 4 vCPUs (AMD EPYC).", "a learned potential's quench of 6 small cells in LAMMPS (80 atoms): 302 s on 4 vCPUs (AMD EPYC).", "r²SCAN-D3 relaxation, 6 runs (78 to 81 atoms): 128 to 347 s each on 16 vCPUs (AMD EPYC).", "r²SCAN-D3 single point, 6 runs (78 to 81 atoms): 11 to 19 s each on 16 vCPUs (AMD EPYC).", "HSE06 single point, 6 runs (78 to 81 atoms): 29 to 79 s each on 16 vCPUs (AMD EPYC, Intel Xeon)."]}